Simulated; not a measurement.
{"formula": "SmVO4", "space_group": "I4_1/amd", "property": "dielectric response", "method": {"name": "r²SCAN perturbation theory, at 0 K", "program": "our DFT code", "known_error": "In our tests against measurements, in r²SCAN, electronic permittivities under 5, in transition metals' compounds, were typically 10% off (4 crystals), and static ones under 20 were 4% off (85, mostly measured at room temperature); in oxides with 4f in the core, three electronic ones were within 7% and four static ones under 30 were 1 to 22% off."}, "notes": ["The indices and the reflectance, at normal incidence, hold well below the gap and above the vibrations, and the polarisability is by Clausius and Mossotti's relation. A single permittivity is a mean over directions, and the single index and the reflectance follow from the mean electronic permittivity. The principal indices are listed lowest first, and the birefringence is their spread.", "Tensors have x along a and y in the plane of a and b, and a Born tensor is that of the atom at its site's listed position, with a row for each direction of the field.", "The listed frequencies are harmonic, at Γ and transverse, with each degenerate set given once. Stability away from Γ wasn't calculated.", "The remaining notes are on the crystal's structure and ground state.", "Sm is calculated as trivalent, with its 4f electrons held in the core, so their moment and levels are left out. Its PAW file is pslibrary's, regenerated with an added f projector that was set by agreement with VASP.", "Sm's empty 4f level may really lie below the conduction band, and narrow the gap.", "The gap in r²SCAN is usually too narrow, unless a real 4f level lies inside it."], "values": {"static_permittivity": 10.7, "electronic_permittivity": 3.95, "ionic_permittivity": 6.74, "refractive_index": 1.99, "principal_refractive_indices": [1.918, 1.918, 2.117], "birefringence": 0.199, "reflectance_below_the_gap": 0.109, "electronic_polarisability_Å3_per_formula_unit": 9.96, "static_permittivity_tensor": [[9.2, 0, 0], [0, 9.2, 0], [0, 0, 13.7]], "electronic_permittivity_tensor": [[3.68, 0, 0], [0, 3.68, 0], [0, 0, 4.48]], "born_charges_e": [{"site": "Sm", "mean": 4.46, "tensor": [[4.19, 0, 0], [0, 4.19, 0], [0, 0, 4.98]]}, {"site": "V", "mean": 3.82, "tensor": [[3.34, 0, 0], [0, 3.34, 0], [0, 0, 4.77]]}, {"site": "O", "mean": -2.07, "tensor": [[-0.78, 0, 0], [0, -2.99, -1.17], [0, -1.17, -2.44]]}], "infrared_active_frequencies_cm-1": [173, 222, 266, 308, 452, 790, 816], "permittivity_that_each_adds": [2.32, 2.5, 0.46, 0.0, 0.05, 0.9, 0.51], "other_optical_frequencies_cm-1": [87, 118, 128, 157, 169, 246, 252, 266, 342, 385, 388, 458, 483, 824, 834, 892, 906], "highest_polar_longitudinal_frequency_cm-1": 960}, "measured": ["Measured: highest zone-centre phonon 873 cm⁻¹ (powder, Raman scattering).", "Measured: highest zone-centre phonon 877 cm⁻¹ (Raman).", "Measured: static permittivity 11.7 (polycrystal, 96% dense, microwave dielectric measurement)."], "structure": {"origin_choice": 2, "cell": {"a": 7.271, "c": 6.369}, "sites": [["Sm", "4a", 0, 0.75, 0.125], ["V", "4b", 0, 0.25, 0.375], ["O", "16h", 0, 0.069, 0.204]], "relaxed_in": "r²SCAN", "starting_structure": "a measured one from the Crystallography Open Database"}, "ground_state": {"method": "r²SCAN", "program": "our DFT code", "energy_above_hull_meV_per_atom": 0, "magnetic_order_without_4f_moments": "none"}, "notes_on_the_results": {"notes": ["Of the 6.74 that the ions add to the mean permittivity, 2.50 comes from the vibration at 222 cm⁻¹ (kinetic energy 46% O, 41% Sm and 12% V), 2.32 from that at 173 cm⁻¹ (37% O, 36% Sm and 27% V) and 0.90 from that at 790 cm⁻¹ (67% O and 33% V). The polar vibrations' mean frequency, weighted by what each adds and taken over inverse squares, is 222 cm⁻¹.", "The lowest optical vibration's kinetic energy is 100% O, and the highest one's 100% O.", "The structure's symmetry forbids piezoelectricity."]}, "run_times": {"this_property": ["Our DFT code, r²SCAN DFPT Γ-point phonons, permittivity and Born charges with their ground state (12 atoms, 4×4×4 k-mesh): 1.9 min on 16 vCPUs (AMD EPYC)."]}}